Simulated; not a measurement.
{"formula": "Ba2Ag2S3", "space_group": "C2/m", "property": "effective masses", "method": {"name": "r²SCAN+rVV10 without spin–orbit coupling or phonons, as the bare bands' conductivity masses, averaged over each edge's carriers at 300 K", "program": "The DFT code and BoltzTraP2 26.3.1", "known_error": "In our tests against HSE06 with spin–orbit coupling, r²SCAN's mean masses were 8% off for the electrons of 12 semiconductors and 13% off for the holes of nine, which were mostly too light."}, "notes": ["A carrier's mass is the harmonic mean over directions.", "The distance to the next band is the least at one k-point, among the states within 0.1 eV of the edge.", "Coordinates of k are in the reciprocal axes of the conventional cell.", "The remaining notes are on the crystal's structure and ground state.", "r²SCAN+rVV10 puts Cu's and Ag's filled d levels too high, so such a compound's gap is typically 0.6 to 1.1 eV too narrow, and can close."], "structure": {"cell": {"a": 12.314, "b": 4.209, "c": 7.682, "beta": 118.16}, "sites": [["Ag", "4i", 0.2298, 0, 0.1089], ["Ba", "4i", 0.4367, 0, 0.6799], ["S", "2a", 0, 0, 0], ["S", "4i", 0.1712, 0, 0.6834]], "relaxed_in": "r²SCAN+rVV10", "starting_structure": "a calculated one from the Alexandria database"}, "values": {"electron_mass_mₑ": 0.38, "electron_masses_by_direction_mₑ": {"at 17° from [10−1]": 0.32, "along b": 0.4, "at 12° from [101]": 0.43}, "electron_density_of_states_mass_mₑ": 0.36, "effective_density_of_conduction_states_at_300_K_per_cm3": 5.3e+18, "conduction_bottom_at": "Γ", "distance_to_the_next_conduction_band_eV": 0.65, "hole_mass_mₑ": 0.86, "hole_masses_by_direction_mₑ": {"at 4° from the normal to the bc plane": 0.49, "along b": 0.94, "at 4° from c": 2.7}, "hole_density_of_states_mass_mₑ": 1.7, "effective_density_of_valence_states_at_300_K_per_cm3": 5.5e+19, "valence_top_at": "zone-boundary point k = (1, 0, 0)", "distance_to_the_next_valence_band_eV": 0.05}, "ground_state": {"method": "r²SCAN+rVV10", "program": "dft", "energy_above_hull_meV_per_atom": 44, "magnetic_order": "none"}, "run_times": {"this_property": ["r²SCAN+rVV10 single point with band energies (7 atoms, 54 k-points, bands at 86 k-points): 15 s on 4 vCPUs (AMD EPYC).", "r²SCAN+rVV10 single point with band energies, 4 runs (7 atoms, 54 k-points): from 7 s (bands at 320 k-points) to 12 s (bands at 292 k-points) on 16 vCPUs (AMD EPYC), summing to 40 s.", "BoltzTraP2, band interpolation and Boltzmann transport (7 atoms, 4 bands, 599 irreducible k-points): 8 s on 4 vCPUs (AMD EPYC).", "Together these used 12 vCPU-minutes."]}}